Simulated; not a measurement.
{"formula": "ScHfWO6", "space_group": "P4_2nm", "property": "infrared spectrum", "method": {"name": "r²SCAN+U (U = 3 eV on W), from the harmonic vibrations at Γ and the Born charges, with those charges from Berry phases, and with the electronic permittivity in HSE06", "program": "dft", "known_error": "In our tests of r²SCAN on 200 measured infrared and Raman lines of 41 crystals, half of the frequencies were within 1.6% and nine in ten within 7%, soft ones worst, but no intensity was compared with a measurement; none of those tests was on a magnet."}, "notes": ["In our tests HSE06's electronic permittivity was 5% below the measured one in MnO, and 7 to 25% below PBEsol+U's in four oxides.", "By symmetry, the optical modes are 3B1 + 9B2, seen in Raman spectra alone; 8A1 + 14E, seen in both Raman and infrared spectra; and 3A2, seen in neither.", "Only a few kinds of bond are examined in naming a mode's motion, so it may also stretch others.", "The magnetic order has less symmetry than the atoms, and the modes are averaged over its domains, so any splitting that it causes is left out.", "The lines are at their harmonic, transverse frequencies. Stability away from Γ wasn't calculated. Intensities are areas, averaged over directions and for a mole of the formula as it's written. A relative one has the largest as 100, and is null where symmetry forbids the line. Brackets give the direction of the field that is absorbed. Only the main shares of the kinetic energy are given.", "The values leave out spin–orbit coupling.", "The remaining notes are on the crystal's structure and ground state.", "The gap in r²SCAN+U may be too narrow, but a U on Mo or W can also open a gap in a crystal that is really a metal.", "The magnetic orders were compared without spin–orbit coupling, which is strong on W, and can change which is lowest.", "r²SCAN+U can choose the wrong magnetic order, or give one to a crystal that really has none.", "A U can give moments to a compound with one d electron that really has none, as it does the metal SrVO₃, and VO₂, whose ions really pair."], "caution": "Some of these results are doubtful; see the notes after them.", "values": {"infrared_active_lines": 22, "strongest_line_cm-1": 499, "its_intensity_km_per_mol": 3855, "total_intensity_km_per_mol": 13106, "highest_polar_longitudinal_frequency_cm-1": 801, "lines": [{"frequency_cm-1": 72, "symmetry": "E (⊥ c)", "relative_intensity": 2, "raman_active": true, "kinetic_energy": "Hf 70%, W 26%"}, {"frequency_cm-1": 106, "symmetry": "B2", "relative_intensity": null, "raman_active": true, "kinetic_energy": "Hf 52%, W 33%"}, {"frequency_cm-1": 115, "symmetry": "E (⊥ c)", "relative_intensity": 2, "raman_active": true, "kinetic_energy": "W 46%, Sc 36%"}, {"frequency_cm-1": 131, "symmetry": "B1", "relative_intensity": null, "raman_active": true, "kinetic_energy": "O 100%"}, {"frequency_cm-1": 153, "symmetry": "E (⊥ c)", "relative_intensity": 36, "raman_active": true, "kinetic_energy": "O 42%, Hf 39%, W 16%"}, {"frequency_cm-1": 198, "symmetry": "B2", "relative_intensity": null, "raman_active": true, "kinetic_energy": "W 51%, Hf 38%"}, {"frequency_cm-1": 207, "symmetry": "A2", "relative_intensity": null, "raman_active": false, "kinetic_energy": "O 100%"}, {"frequency_cm-1": 208, "symmetry": "A1 (∥ c)", "relative_intensity": 8, "raman_active": true, "kinetic_energy": "Hf 63%, W 26%"}, {"frequency_cm-1": 215, "symmetry": "A2", "relative_intensity": null, "raman_active": false, "kinetic_energy": "O 100%"}, {"frequency_cm-1": 216, "symmetry": "E (⊥ c)", "relative_intensity": 31, "raman_active": true, "kinetic_energy": "O 38%, W 26%, Hf 20%"}, {"frequency_cm-1": 248, "symmetry": "E (⊥ c)", "relative_intensity": 10, "raman_active": true, "kinetic_energy": "O 41%, Sc 29%, W 26%"}, {"frequency_cm-1": 258, "symmetry": "E (⊥ c)", "relative_intensity": 9, "raman_active": true, "kinetic_energy": "O 87%"}, {"frequency_cm-1": 294, "symmetry": "E (⊥ c)", "relative_intensity": 7, "raman_active": true, "kinetic_energy": "O 66%, Sc 30%"}, {"frequency_cm-1": 298, "symmetry": "B2", "relative_intensity": null, "raman_active": true, "kinetic_energy": "Sc 73%, O 18%"}, {"frequency_cm-1": 305, "symmetry": "A1 (∥ c)", "relative_intensity": 82, "raman_active": true, "kinetic_energy": "O 58%, Sc 36%"}, {"frequency_cm-1": 308, "symmetry": "A1 (∥ c)", "relative_intensity": 8, "raman_active": true, "kinetic_energy": "Sc 51%, W 31%, O 18%"}, {"frequency_cm-1": 310, "symmetry": "E (⊥ c)", "relative_intensity": 10, "raman_active": true, "kinetic_energy": "Sc 60%, W 15%"}, {"frequency_cm-1": 323, "symmetry": "B1", "relative_intensity": null, "raman_active": true, "kinetic_energy": "O 100%"}, {"frequency_cm-1": 358, "symmetry": "B1", "relative_intensity": null, "raman_active": true, "kinetic_energy": "O 100%"}, {"frequency_cm-1": 396, "symmetry": "A2", "relative_intensity": null, "raman_active": false, "kinetic_energy": "O 100%"}, {"frequency_cm-1": 405, "symmetry": "E (⊥ c)", "relative_intensity": 0, "raman_active": true, "kinetic_energy": "O 96%"}, {"frequency_cm-1": 419, "symmetry": "E (⊥ c)", "relative_intensity": 7, "raman_active": true, "kinetic_energy": "O 98%"}, {"frequency_cm-1": 438, "symmetry": "B2", "relative_intensity": null, "raman_active": true, "kinetic_energy": "O 94%"}, {"frequency_cm-1": 453, "symmetry": "E (⊥ c)", "relative_intensity": 7, "raman_active": true, "kinetic_energy": "O 97%"}, {"frequency_cm-1": 493, "symmetry": "A1 (∥ c)", "relative_intensity": 5, "raman_active": true, "kinetic_energy": "O 98%"}, {"frequency_cm-1": 499, "symmetry": "E (⊥ c)", "relative_intensity": 100, "raman_active": true, "kinetic_energy": "O 97%", "motion": "stretches W–O"}, {"frequency_cm-1": 521, "symmetry": "A1 (∥ c)", "relative_intensity": 6, "raman_active": true, "kinetic_energy": "O 100%"}, {"frequency_cm-1": 533, "symmetry": "E (⊥ c)", "relative_intensity": 7, "raman_active": true, "kinetic_energy": "O 95%", "motion": "stretches Hf–O and W–O"}, {"frequency_cm-1": 553, "symmetry": "B2", "relative_intensity": null, "raman_active": true, "kinetic_energy": "O 95%"}, {"frequency_cm-1": 574, "symmetry": "E (⊥ c)", "relative_intensity": 3, "raman_active": true, "kinetic_energy": "O 99%", "motion": "stretches W–O"}, {"frequency_cm-1": 599, "symmetry": "B2", "relative_intensity": null, "raman_active": true, "kinetic_energy": "O 100%", "motion": "stretches Hf–O and W–O"}, {"frequency_cm-1": 621, "symmetry": "A1 (∥ c)", "relative_intensity": 0, "raman_active": true, "kinetic_energy": "O 98%", "motion": "stretches W–O and Hf–O"}, {"frequency_cm-1": 671, "symmetry": "B2", "relative_intensity": null, "raman_active": true, "kinetic_energy": "O 91%", "motion": "stretches Hf–O"}, {"frequency_cm-1": 695, "symmetry": "B2", "relative_intensity": null, "raman_active": true, "kinetic_energy": "O 88%", "motion": "stretches W–O"}, {"frequency_cm-1": 696, "symmetry": "A1 (∥ c)", "relative_intensity": 0, "raman_active": true, "kinetic_energy": "O 99%", "motion": "stretches Hf–O"}, {"frequency_cm-1": 798, "symmetry": "A1 (∥ c)", "relative_intensity": 0, "raman_active": true, "kinetic_energy": "O 100%", "motion": "stretches W–O and Hf–O"}, {"frequency_cm-1": 828, "symmetry": "B2", "relative_intensity": null, "raman_active": true, "kinetic_energy": "O 100%", "motion": "stretches W–O and Hf–O"}]}, "structure": {"cell": {"a": 4.743, "c": 9.585}, "sites": [["Sc", "2a", 0, 0, 0], ["Hf", "2a", 0, 0, 0.3393], ["W", "2a", 0, 0, 0.67], ["O", "4c", 0.1912, 0.1912, 0.5079], ["O", "4c", 0.1934, 0.1934, 0.8303], ["O", "4c", 0.2123, 0.2123, 0.1732]], "relaxed_in": "r²SCAN+U (U = 3 eV on W)", "starting_structure": "a calculated one from the Alexandria database"}, "ground_state": {"method": "r²SCAN+U", "program": "dft", "energy_above_hull_meV_per_atom": 33, "magnetic_order": "antiferromagnetic"}, "notes_on_the_results": {"notes": ["The second strongest line, at 305 cm⁻¹, is 82% as strong as the strongest, so a small error could make them change places.", "The Born charges, as means over directions and each element's atoms, are 4.40 for Sc, 5.85 for Hf, 6.62 for W and −2.81 for O. A line's dipole needn't follow from the mean Born charges, since their principal values run from 5.06 to 7.91 for W and from −5.05 to −1.27 for O."]}, "run_times": {"this_property": ["r²SCAN+U finite-difference Γ-point phonons with their ground state (36 atoms, 32 k-points, spin-polarised): 96 min on 16 vCPUs (Intel Xeon).", "r²SCAN+U single point with Berry-phase polarisation, 55 runs (36 atoms, 54 k-points, spin-polarised): 48 s to 2.8 min each on 16 vCPUs, summing to 1.7 h.", "HSE06 single point (36 atoms, 12 k-points, spin-polarised): 13 min on 16 vCPUs (Intel Xeon).", "HSE06 DFPT permittivity and Born charges with their ground state (36 atoms, 12 k-points, spin-polarised): 51 min on 32 vCPUs (Intel Xeon).", "Together these used 84 vCPU-hours."]}}